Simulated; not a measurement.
{"formula": "CaBi3O(PO4)3", "space_group": "P2_1/m", "property": "effective masses", "method": {"name": "r²SCAN without spin–orbit coupling or phonons, as the bare bands' conductivity masses, averaged over each edge's carriers at 300 K", "program": "The DFT code and BoltzTraP2 26.3.1", "known_error": "Without spin–orbit coupling, masses in compounds of Tl, Pb, Bi, Po or At can be far off, and in our tests on two lead chalcogenides were about four times the measured ones or more."}, "notes": ["A carrier's mass is the harmonic mean over directions.", "The distance to the next band is the least at one k-point, among the states within 0.1 eV of the edge.", "Spin–orbit coupling on its heavy atoms can change the masses markedly.", "Values are capped at 50 mₑ. A heavier mass is only rough, and the interpolation's noise can make it far too light.", "Coordinates of k are in the reciprocal axes of the conventional cell.", "The remaining notes are on the crystal's structure and ground state.", "With spin–orbit coupling a gap in r²SCAN is usually too narrow, so it needn't be nearer the real one than the gap without."], "caution": "The crystal's structure or ground state is in some doubt; see the notes after the results.", "values": {"electron_mass_mₑ": 1.7, "electron_masses_by_direction_mₑ": {"along b": 0.76, "at 15° from the normal to the ab plane": 2.8, "at 15° from a": 7.7}, "electron_density_of_states_mass_mₑ": 2.0, "effective_density_of_conduction_states_at_300_K_per_cm3": 7.1e+19, "conduction_bottom_at": "zone-boundary point k = (0, 0, 0.5)", "distance_to_the_next_conduction_band_eV": 0.76, "hole_mass_mₑ": 2.4, "hole_masses_by_direction_mₑ": {"along b": 0.85, "along a": 9.6, "normal to the ab plane": "over 50"}, "hole_density_of_states_mass_mₑ": 4.1, "effective_density_of_valence_states_at_300_K_per_cm3": 2.1e+20, "valence_top_at": "zone-boundary point k = (0.5, 0, −0.5)", "distance_to_the_next_valence_band_eV": 0.61}, "structure": {"cell": {"a": 7.224, "b": 7.052, "c": 11.51, "beta": 97.96}, "sites": [["Ca", "2e", 0.3588, 0.25, 0.8182], ["Bi", "2a", 0, 0, 0], ["Bi", "2e", 0.2754, 0.25, 0.2556], ["Bi", "2e", 0.7582, 0.25, 0.4382], ["P", "2e", 0.266, 0.25, 0.5388], ["P", "2e", 0.6563, 0.25, 0.1137], ["P", "2e", 0.777, 0.25, 0.753], ["O", "2e", 0.0882, 0.25, 0.4465], ["O", "2e", 0.1678, 0.25, 0.0771], ["O", "2e", 0.4367, 0.25, 0.4693], ["O", "2e", 0.5242, 0.25, 0.0015], ["O", "2e", 0.5628, 0.25, 0.2295], ["O", "2e", 0.8415, 0.25, 0.6316], ["O", "2e", 0.9555, 0.25, 0.8482], ["O", "4f", 0.221, 0.5682, 0.8731], ["O", "4f", 0.2724, 0.0751, 0.6193], ["O", "4f", 0.3414, 0.5751, 0.2272]], "relaxed_in": "r²SCAN", "starting_structure": "a calculated one from the Alexandria database"}, "ground_state": {"method": "r²SCAN", "program": "dft", "energy_above_hull_meV_per_atom": 95, "magnetic_order": "none"}, "notes_on_the_results": {"notes": ["Holes, whose edge lies at the zone-boundary point k = (0.5, 0, −0.5): 0.85 mₑ along b, 9.62 along a and 1800 normal to the ab plane, with a harmonic mean of 2.35. Their density-of-states mass, with all bands and valleys, is 4.10 mₑ. At the edge's own wavevector, the next band lies 0.98 eV lower. Among the states within 0.1 eV of the edge, that vertical distance falls to about 0.61 eV.", "The remaining notes are on the crystal's structure and ground state.", "The ground state's band edges weren't searched for again with spin–orbit coupling, so its gap with that may be too wide.", "Without spin–orbit coupling, a wide gap in r²SCAN of an oxide of Bi is typically within about 10% of the measured edge of absorption."]}, "run_times": {"this_property": ["r²SCAN single point with band energies, 5 runs (40 atoms, 18 k-points): from 39 s (bands at 190 k-points) to 4.6 min (bands at 320 k-points) on 16 vCPUs, summing to 13 min.", "BoltzTraP2, band interpolation and Boltzmann transport (40 atoms, 2 bands, 447 irreducible k-points): 4 s on 4 vCPUs (AMD EPYC).", "Together these used 3.3 vCPU-hours."]}}